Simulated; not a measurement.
{"formula": "CaPt2AuO6", "space_group": "Cmmm", "property": "plasma frequency and Fermi velocity", "method": {"name": "r²SCAN", "program": "The DFT code and BoltzTraP2 26.3.1", "known_error": "In our tests on 28 metals, its plasma frequencies missed the measured ones by 13% in the median and were mostly too high, most of all in the magnets Fe and FeSn, at 1.7 and 2.6 times the measured."}, "notes": ["BoltzTraP2 interpolated the bands from 275 irreducible k-points. The sums over the Fermi surface are at 300 K, without spin–orbit coupling. The plasma frequency is Drude's, unscreened. All electrons are taken to have one mean free path λ, which isn't calculated. Correlations that make electrons heavier are left out."], "values": {"plasma_frequency_eV": 2.4, "rms_fermi_velocity_1e5_m_per_s": 3.5, "resistivity_times_mean_free_path_1e-16_ohm_m2": 32.0, "lowest_plasma_frequency_eV": 1.23, "highest_plasma_frequency_eV": 3.13, "resistivity_times_mean_free_path_along_best_axis_1e-16_ohm_m2": 20.6, "resistivity_times_mean_free_path_along_worst_axis_1e-16_ohm_m2": 105}, "structure": {"cell": {"a": 7.213, "b": 10.245, "c": 3.334}, "sites": [["Ca", "2a", 0, 0, 0], ["Pt", "4f", 0.25, 0.25, 0.5], ["Au", "2b", 0.5, 0, 0], ["O", "4j", 0, 0.1605, 0.5], ["O", "8p", 0.2056, 0.3661, 0]], "relaxed_in": "r²SCAN", "starting_structure": "a calculated one, made by putting other elements into a structure from the Materials Project or the Crystallography Open Database and relaxing it with the learned potential PET-OMat"}, "ground_state": {"method": "r²SCAN", "program": "dft", "energy_above_hull_meV_per_atom": 58, "magnetic_order": "none"}, "notes_on_the_results": {"notes": ["The plasma frequency is 3.13 eV along c, 2.44 along b and 1.23 along a, with a root mean square of 2.40. On their own k-mesh, these sums have 0.22 states per eV and atom at the Fermi level.", "The resistivity times λ is 20.6 × 10⁻¹⁶ Ω m² along c, 28.0 along b and 105 along a, with a harmonic mean of 32.0."]}, "run_times": {"this_property": ["r²SCAN single point with band energies (10 atoms, 384 k-points, bands at 112 k-points): 19 s on 4 vCPUs (AMD EPYC).", "r²SCAN single point with band energies, 2 runs (10 atoms, 384 k-points): 13 s (bands at 320 k-points) and 15 s (bands at 275 k-points) on 16 vCPUs (AMD EPYC).", "BoltzTraP2, band interpolation and Boltzmann transport, 2 runs (10 atoms, 2 bands): 3 s (112 irreducible k-points) and 3 s (275 irreducible k-points) on 4 vCPUs (AMD EPYC).", "Together these used 9.1 vCPU-minutes."]}}